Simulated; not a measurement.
{"formula": "La3CoIn", "space_group": "P6_3/mmc", "property": "electric field gradients and quadrupole couplings", "method": {"name": "r²SCAN", "program": "dft", "known_error": "In our tests on 74 crystals, 83 quadrupole couplings of various elements lay typically 10% from the measured ones, and within 25% four times in five, though small ones can be far off."}, "notes": ["The gradients are for atoms at rest. Vzz is the tensor's principal value of largest size. A coupling is the size of eQVzz/h, for the isotope's tabulated quadrupole moment Q (Stone, IAEA, INDC(NDS)-0833, 2021).", "Spin–orbit coupling is left out, which can move the gradients at and beside In. In our tests it moved some heavy elements' by next to nothing, and Bi's in Bi₂Se₃ by over half.", "The remaining notes are on the crystal's structure and ground state.", "r²SCAN puts the magnetic metals Cr, Fe and Co too low in energy beside many of their compounds, so one that has been made can seem unstable, most of all where that element is among its competing phases."], "caution": "Some of these results are doubtful; see the notes after them.", "structure": {"cell": {"a": 7.614, "c": 5.677}, "sites": [["La", "6h", 0.8217, 0.6434, 0.25], ["Co", "2a", 0, 0, 0], ["In", "2c", "1/3", "2/3", 0.25]], "relaxed_in": "r²SCAN", "starting_structure": "a guess, made by putting other elements into another crystal's structure, and relaxing or resizing it with learned potentials"}, "values": {"sites": {"La": {"Vzz_1e21_V_per_m2": 4.32, "asymmetry": 0.4, "isotope": "139La", "quadrupole_coupling_size_MHz": 21.5, "highest_NQR_line_MHz": 4.54}, "Co": {"Vzz_1e21_V_per_m2": -4.86, "asymmetry": 0.0, "isotope": "59Co", "quadrupole_coupling_size_MHz": 49.3, "highest_NQR_line_MHz": 10.6}, "In": {"Vzz_1e21_V_per_m2": -1.19, "asymmetry": 0.0, "Vzz_axis": "along c", "isotope": "115In", "quadrupole_coupling_size_MHz": 22.3, "highest_NQR_line_MHz": 3.72}}}, "ground_state": {"method": "r²SCAN", "program": "dft", "energy_above_hull_meV_per_atom": 1, "magnetic_order": "none"}, "notes_on_the_results": {"notes": ["By Löwdin's projections, In's p orbital along the axis of Vzz holds 0.74 electrons, and the two across it 0.82 each on average. These counts move charge from anions to cations, so they compare only between sites with like neighbours, and to about 0.03 electron. In our tests an imbalance of under 0.2 electron followed the gradient poorly.", "At La and Co, a coarser mesh of k-points may change the gradient by up to a quarter, or by 0.04 × 10²¹ V/m² where it is small.", "The remaining notes are on the crystal's structure and ground state.", "Learned potentials relaxed some other structures of this formula and put them higher, and DFT didn't calculate them, so one may still be lower."]}, "run_times": {"this_property": ["r²SCAN single point with electric field gradients, 2 runs (10 atoms): 13 s (891 k-points) and 21 s (1,815 k-points) on 16 vCPUs (AMD EPYC).", "r²SCAN single point (10 atoms, 441 k-points): 39 s on 4 vCPUs (AMD EPYC).", "Together these used 12 vCPU-minutes."]}}